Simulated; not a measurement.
{"formula": "ZnNiMnO4", "space_group": "P4_122", "property": "refractive index and optical absorption", "method": {"name": "r²SCAN+U by independent particles, moved to HSE06's gap, without excitons, local fields, phonons or spin–orbit coupling", "program": "dft", "known_error": "We have no test on magnets, and in our tests on 54 other crystals with direct gaps over 1.2 eV, it missed the refractive index measured below the gap by 3% on average."}, "notes": ["In a magnet one shift for all transitions is crude, and those within an ion's own shell, which colour many such crystals, are missing.", "The onsets share the error of HSE06's gap. In our tests on 44 magnetic insulators of 3d metals, HSE06 missed the measured gap, mostly an edge of absorption, by 0.7 eV on average, and was usually too wide.", "The remaining notes are on the crystal's structure and ground state.", "In our tests on oxides, the gap in r²SCAN with a U missed measured ones by 0.5 eV on average, and was about as often too wide as too narrow.", "r²SCAN+U can choose the wrong magnetic order, or give one to a crystal that really has none."], "structure": {"cell": {"a": 5.874, "c": 8.223}, "sites": [["Zn", "4c", 0.2476, 0.2476, 0.375], ["Ni", "4a", 0, 0.252, 0], ["Mn", "4b", 0.5, 0.25, 0], ["O", "8d", 0.0319, 0.2674, 0.7514], ["O", "8d", 0.2658, 0.4833, 0.9819]], "relaxed_in": "r²SCAN+U (U = 2.4 eV on Ni and 1.7 eV on Mn)", "starting_structure": "a guess, made by putting other elements into another crystal's structure, and relaxing or resizing it with learned potentials"}, "values": {"refractive_index_at_long_wavelengths": 2.31, "electronic_permittivity": 5.32, "refractive_index_at_589_nm": 2.45, "refractive_index_at_589_nm_by_polarisation": {"across c": 2.46, "along c": 2.41}, "birefringence_at_long_wavelengths": 0.034, "birefringence_at_589_nm": 0.049, "abbe_number": null, "onset_of_direct_absorption_at_1_per_μm_eV": 3.11, "onset_above_band_gap_eV": 0.63, "onset_of_direct_absorption_at_10_per_μm_eV": 3.42, "direct_absorption_at_589_nm_per_μm": 0, "efficiency_of_an_ideal_solar_cell_0.5_μm_thick_by_direct_absorption_percent": 3.0}, "ground_state": {"method": "r²SCAN+U", "program": "dft", "energy_above_hull_meV_per_atom": 0, "magnetic_order": "ferrimagnetic"}, "notes_on_the_results": {"notes": ["Every transition is moved up by 0.90 eV, which makes the least direct gap 2.90 eV, as in HSE06. The band gap in HSE06 is 2.48 eV, and without a phonon or the flip of a spin nothing is absorbed between the two.", "The transition across r²SCAN+U's least direct gap, at M, is weak: its Kane energy 2|p|²/m is 0.06 eV, as a mean over polarisations (0.00 across c and 0.19 along c). The first transition at that point whose mean Kane energy is 1 eV or more lies 1.26 eV higher.", "Up to 10 eV, the mean ε₂, smoothed by 0.1 eV, has peaks of 5.8 at 4.1 eV, 5.7 at 5.1 eV and 6.1 at 6.1 eV.", "The mean index rises by 0.1307 from 656 to 486 nm, for an Abbe number of 11.1, which doesn't count, since with the flip of a spin the crystal could absorb some of that light across its band gap.", "Sunlight (AM1.5G) offers 6.5 mA/cm² above the band gap of 2.48 eV, of which a film 500 nm thick on a mirror, with no reflection at its front, absorbs 1.5 by direct transitions. With only the radiative loss of a perfect absorber with that gap, a film's efficiency would be 3.0%."]}, "run_times": {"this_property": ["HSE06 single point with band energies (28 atoms, 32 k-points, bands at 3 k-points, spin-polarised): 83 s on 16 vCPUs (AMD EPYC).", "r²SCAN+U single point with independent-particle optics (28 atoms, 150 k-points, 75-point k-mesh for the optics, 249 bands, k·p interpolation between the k-points, spin-polarised): 56 s on 16 vCPUs (AMD EPYC).", "r²SCAN+U single point with independent-particle optics (28 atoms, 150 k-points, 1 k-point for the optics, 77 empty bands, spin-polarised): 96 s on 16 vCPUs (AMD EPYC).", "Together these used 63 vCPU-minutes."]}}